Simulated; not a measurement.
{"series": "Pt(CH3)* → Pt* + CH3*, on the clean faces of conductors", "what_changes": "the face", "about": "These values are gathered from the members' own records, and the series may have further members that aren't given here. A pair of members is compared in the methods that have both. The methods disagree on it if two put it in opposite orders, each by more than any stated margin, and it's otherwise too close to tell if one is within that margin. Signs are counted likewise. A percentage is null where the mean size is within the margin. Agreement between methods doesn't show that they're right.", "quantities": [{"quantity": "the reaction's energy, in eV", "methods_and_checks": ["Plane-wave PAW DFT. rev-vdW-DF2 made the structures and vibrations, from starts that learned potentials proposed, and r²SCAN+rVV10, optB88-vdW and RPBE are single points on those structures. optB88-vdW is close kin to rev-vdW-DF2, so their agreement shows little, and RPBE has no dispersion, so it binds large fragments too weakly. A star marks what is adsorbed. Each fragment is alone in its cell on a clean face, where a film that grows is crowded and rough. Energies are electronic, with no zero-point energy unless they say so. Against 9 binding energies of H, O and small molecules on Ru, Rh and Ir, derived from measurements, the mean absolute error was 0.33 eV (29% of the mean size) in rev-vdW-DF2, 0.49 (43%) in r²SCAN+rVV10, 0.33 (29%) in optB88-vdW and 0.29 (25%) in RPBE. In rev-vdW-DF2, all of them were too strong. RPBE's error is mostly that of NH₃ and two alkanes, which it binds too weakly or not at all. In rev-vdW-DF2, 7 differences between them of over 0.2 eV (0.61 on average) were 25% off, and 100% had the right sign. So rev-vdW-DF2 missed our pass mark (0.2 eV and 25%, with differences under 50% off and 85% right in sign). Trends between faces are barely tested. No measured case had a halogen, a precursor or a large ligand, or was on Mo or a compound. In all 26 whole reactions that were checked against tabulated enthalpies (of metal halides, carbonyls and RuO₄), all four methods put the way from the gaseous precursor to the film too far uphill, by a mean 1.6 to 1.9 eV a molecule (47% to 57% of the mean size). Their spread doesn't show this error, and how it's shared among the steps is unknown."], "members": [{"member": "Pt(111)", "rev-vdW-DF2": 0.22, "r²SCAN+rVV10": 0.2, "optB88-vdW": 0.18, "RPBE": 0.38}, {"member": "PtSi(011)", "rev-vdW-DF2": -0.53, "r²SCAN+rVV10": -0.62, "optB88-vdW": -0.53, "RPBE": -0.22}], "agreement": {"margin": 0.05, "all methods but RPBE": {"on_each_member's_sign": {"agree": 2, "disagree": 0}, "on_each_pair's_order": {"agree": 1, "disagree": 0}}, "all methods": {"on_each_member's_sign": {"agree": 2, "disagree": 0}, "on_each_pair's_order": {"agree": 1, "disagree": 0}}, "r²SCAN+rVV10 against rev-vdW-DF2": {"on_each_member's_sign": {"agree": 2, "disagree": 0}, "on_each_pair's_order": {"agree": 1, "disagree": 0}, "mean_difference": -0.055, "mean_absolute_difference_as_percent_of_the_mean_size": 14.7, "mean_absolute_difference_in_changes_between_members_as_percent_of_their_mean_size": 9.3}, "optB88-vdW against rev-vdW-DF2": {"on_each_member's_sign": {"agree": 2, "disagree": 0}, "on_each_pair's_order": {"agree": 1, "disagree": 0}, "mean_difference": -0.02, "mean_absolute_difference_as_percent_of_the_mean_size": 5.3, "mean_absolute_difference_in_changes_between_members_as_percent_of_their_mean_size": 5.3}, "RPBE against rev-vdW-DF2": {"on_each_member's_sign": {"agree": 2, "disagree": 0}, "on_each_pair's_order": {"agree": 1, "disagree": 0}, "mean_difference": 0.235, "mean_absolute_difference_as_percent_of_the_mean_size": 62.7, "mean_absolute_difference_in_changes_between_members_as_percent_of_their_mean_size": 20.0}}}, {"quantity": "the barrier, as the rise from the reactants to the highest of them, the top and the products, in eV", "methods_and_checks": ["Plane-wave PAW DFT. rev-vdW-DF2 made the structures and vibrations, from starts that learned potentials proposed, and r²SCAN+rVV10, optB88-vdW and RPBE are single points on those structures. optB88-vdW is close kin to rev-vdW-DF2, so their agreement shows little, and RPBE has no dispersion, so it binds large fragments too weakly. A star marks what is adsorbed. Each fragment is alone in its cell on a clean face, where a film that grows is crowded and rough. Energies are electronic, with no zero-point energy unless they say so. Against 15 barriers of small molecules on Ru, Rh, Ir and NiAl, derived from measurements (three are those of functionals that match molecular beams, one of them RPBE), the mean absolute error was 0.41 eV (46% of the mean size) in rev-vdW-DF2, 0.50 (55%) in r²SCAN+rVV10, 0.35 (39%) in optB88-vdW and 0.16 (18%) in RPBE. On average rev-vdW-DF2 put the 7 from the gas 0.56 eV (77%) too low, the 5 splittings on the surface 0.29 eV (31%) too low and the 3 recombinations 0.28 eV (22%) too high. In rev-vdW-DF2, 29 differences between them of over 0.2 eV (0.87 on average) were 58% off, and 86% had the right sign. So rev-vdW-DF2 missed our pass mark (0.2 eV and 25%, with differences under 50% off and 85% right in sign). RPBE met it. Trends between faces are barely tested. No measured case had a halogen, a precursor or a large ligand, or was on Mo or a silicide. In all 26 whole reactions that were checked against tabulated enthalpies (of metal halides, carbonyls and RuO₄), all four methods put the way from the gaseous precursor to the film too far uphill, by a mean 1.6 to 1.9 eV a molecule (47% to 57% of the mean size). Their spread doesn't show this error, and how it's shared among the steps is unknown."], "members": [{"member": "Pt(111)", "note": "On the lowest proposed path DFT found no saddle, and its start relaxed straight to the products. ", "RPBE": 0.86}, {"member": "PtSi(011)", "rev-vdW-DF2": 0.36, "r²SCAN+rVV10": 0.33, "optB88-vdW": 0.32, "RPBE": 0.46}]}]}